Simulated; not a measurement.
{"formula": "FrBa2Zn2F9", "space_group": "R3m", "property": "refractive index and optical absorption", "method": {"name": "r²SCAN by independent particles, moved to HSE06's gap, without excitons, local fields, phonons or spin–orbit coupling", "program": "dft", "known_error": "In our tests on 54 crystals with direct gaps over 1.2 eV, it missed the refractive index measured below the gap by 3% on average, while Abbe numbers were about a quarter too high, and absorption near the edge was often only half the measured."}, "notes": ["The onsets rest on HSE06's gap, which is too narrow in such halides, and leave out excitons, which lower a real edge and so take back part of that error. In our tests on five, that gap lay from 1.5 eV under the measured edge of absorption to 0.3 above it.", "The remaining notes are on the crystal's structure and ground state.", "Nearly all the compounds of Fr from which the hull is built are copies of like elements' compounds, so a missing competing phase is likelier than usual.", "The gap of a halide in r²SCAN is typically 25 to 35% too narrow, by our tests.", "With spin–orbit coupling a gap in r²SCAN is usually too narrow, so it needn't be nearer the real one than the gap without."], "caution": "Some of these results are doubtful; see the notes after them.", "structure": {"cell": {"a": 5.94, "c": 21.237}, "sites": [["Fr", "3a", 0, 0, 0], ["Ba", "3a", 0, 0, 0.2158], ["Ba", "3a", 0, 0, 0.4242], ["Zn", "3a", 0, 0, 0.6098], ["Zn", "3a", 0, 0, 0.8251], ["F", "9b", 0.1578, 0.8422, 0.5444], ["F", "9b", 0.1621, 0.8379, 0.3186], ["F", "9b", 0.168, 0.832, 0.7814]], "relaxed_in": "r²SCAN", "starting_structure": "a guess, made by putting other elements into another crystal's structure, with its cell estimated from like compounds, by learned potentials and a fit to DFT's volumes"}, "values": {"refractive_index_at_long_wavelengths": 1.58, "electronic_permittivity": 2.5, "refractive_index_at_589_nm": 1.59, "birefringence_at_long_wavelengths": 0.001, "birefringence_at_589_nm": 0.001, "abbe_number": 86, "onset_of_direct_absorption_at_1_per_μm_eV": 7.74, "onset_above_band_gap_eV": 0.57, "onset_of_direct_absorption_at_10_per_μm_eV": 8.78, "direct_absorption_at_589_nm_per_μm": 0, "efficiency_of_an_ideal_solar_cell_0.5_μm_thick_by_direct_absorption_percent": 0.0}, "ground_state": {"method": "r²SCAN", "program": "dft", "energy_above_hull_meV_per_atom": 30, "magnetic_order": "none"}, "notes_on_the_results": {"notes": ["Every transition is moved up by 1.50 eV, which makes the least direct gap 7.17 eV, as in HSE06. That is also its band gap.", "The transition across r²SCAN's least direct gap, at Γ, is weak: its Kane energy 2|p|²/m is 0.07 eV, as a mean over polarisations (0.11 across c and 0.00 along c). That is summed over the 2 transitions within about 0.03 eV of the lowest. The first transition at that point whose mean Kane energy is 1 eV or more lies 0.47 eV higher.", "Direct absorption that is under 1 per μm, but can still matter in a thick piece, begins at the least direct gap of 7.17 eV.", "Some polarisation reaches 1 per μm at 7.69 eV, and at 8.05 eV all of them do, a spread of 0.36 eV. By axis, it is first reached at 7.69 eV across c and 8.05 eV along c.", "Up to 14 eV, the mean ε₂, smoothed by 0.1 eV, has peaks of 1.7 at 9.8 eV, 2.4 at 11.4 eV and 2.4 at 13.2 eV.", "Spin–orbit coupling, which is left out, narrows the least direct gap by 0.62 eV, and may move the onsets by as much."]}, "run_times": {"this_property": ["HSE06 single point with band energies (14 atoms, 25 k-points, bands at 3 k-points): 26 s on 16 vCPUs (Intel Xeon).", "r²SCAN single point with independent-particle optics, 2 runs (14 atoms, 108 k-points): 16 s (1 k-point for the optics, 41 empty bands) and 6.5 min (59 empty bands, k·p interpolation between the k-points) on 4 vCPUs (AMD EPYC).", "Together these used 34 vCPU-minutes."]}}